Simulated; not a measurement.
{"formula": "Ba2Mg12Zn5", "space_group": "R-3m", "property": "plasma frequency and Fermi velocity", "method": {"name": "r²SCAN", "program": "The DFT code and BoltzTraP2 26.3.1", "known_error": "In our tests on 28 metals, its plasma frequencies missed the measured ones by 13% in the median and were mostly too high, most of all in the magnets Fe and FeSn, at 1.7 and 2.6 times the measured."}, "notes": ["BoltzTraP2 interpolated the bands from 3322 irreducible k-points. The sums over the Fermi surface are at 300 K, without spin–orbit coupling. The plasma frequency is Drude's, unscreened. All electrons are taken to have one mean free path λ, which isn't calculated. Correlations that make electrons heavier are left out."], "values": {"plasma_frequency_eV": 3.56, "rms_fermi_velocity_1e5_m_per_s": 4.74, "resistivity_times_mean_free_path_1e-16_ohm_m2": 20.2, "lowest_plasma_frequency_eV": 3.33, "highest_plasma_frequency_eV": 3.99, "resistivity_times_mean_free_path_along_best_axis_1e-16_ohm_m2": 16.7, "resistivity_times_mean_free_path_along_worst_axis_1e-16_ohm_m2": 22.7}, "structure": {"cell": {"a": 10.178, "c": 14.812}, "sites": [["Ba", "6c", 0, 0, 0.3383], ["Mg", "18f", 0.2876, 0, 0], ["Mg", "18h", 0.1565, 0.8435, 0.1797], ["Zn", "6c", 0, 0, 0.089], ["Zn", "9d", 0.5, 0, 0.5]], "relaxed_in": "r²SCAN", "starting_structure": "a calculated one from the Alexandria database"}, "ground_state": {"method": "r²SCAN", "program": "dft", "energy_above_hull_meV_per_atom": 50, "magnetic_order": "none"}, "notes_on_the_results": {"notes": ["The plasma frequency is 3.33 eV in the ab plane and 3.99 along c, with a root mean square of 3.56. On their own k-mesh, these sums have 0.50 states per eV and atom at the Fermi level.", "The resistivity times λ is 22.7 × 10⁻¹⁶ Ω m² in the ab plane and 16.7 along c, with a harmonic mean of 20.2."]}, "run_times": {"this_property": ["r²SCAN single point with band energies, 10 runs (19 atoms, 108 k-points): from 11 s (bands at 26 k-points) to 1.9 min (bands at 1,661 k-points) on 16 vCPUs (AMD EPYC), summing to 8.3 min.", "BoltzTraP2, band interpolation and Boltzmann transport, 4 runs (19 atoms): from 3 s (6 bands, 26 irreducible k-points) to 12 s (7 bands, 1,089 irreducible k-points) on 4 vCPUs (AMD EPYC), summing to 23 s.", "BoltzTraP2, band interpolation and Boltzmann transport (19 atoms, 7 bands, 3,322 irreducible k-points): 59 s on 32 vCPUs (AMD EPYC).", "Together these used 2.8 vCPU-hours."]}}